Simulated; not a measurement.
{"material": "amorphous SiO₂/largely crystalline HfO₂ with an oxide layer of 75% Zr and 25% Gd", "family": "dipole layers between amorphous silica and largely crystalline hafnia", "design": {"dopant": "Gd", "codopant": "Zr", "share": 75}, "added_cations_1e14_per_cm2": {"Gd": 1.81, "Zr": 5.44}, "method": "Learned potentials made this structure. NEP89 quenched the two films, and PET-MAD relaxed them, and then, with every mass set to 25 u, melted the middle of the stack at 5000 K, held it at 3200 K for 4.5 ps, cooled it to 1400 K in 9 ps and then to 100 K, and relaxed it. r²SCAN in VASP at 420 eV (PAW, Γ point, dipole correction) then relaxed it for up to 12 steps, towards 0.12 eV/Å. Atoms tagged 0 stayed where the potentials put them, and those tagged 2 moved as one body. A threshold shift is the vacuum step of a blank, which is the same stack with a layer of HfO₂, less this stack's. The learned potential is poor for open 4f shells, so it melted Y in place of Gd, and only the DFT relaxation tells the two apart. There Gd is trivalent, with its 4f electrons held in the core, so their levels are left out of the gap. Our DFT code has no PAW file of Eu, Gd or Yb with 4f in the core, so VASP calculated these cells. The undoped ones are our DFT code's.", "check_against_measurements": "This method missed its check: for six elements, differences between mean shifts were 0.32 V off, where 0.25 was allowed and predicting no change gives 0.44. That supports a large change's direction, and not its size. The other quantities are unchecked. Measured with Gd alone, in other stacks: about −0.35 V from a cap of unknown dose, though +0.11 V without the gate's silicon overlayer (Caraveo-Frescas et al., Applied Physics Letters, 2012). No measured shift was compared for Zr.", "limits": "There is no silicon channel, gate metal or fixed charge, and the layer was put at the interface by hand. The potentials have no explicit long-range electrostatics. PET-MAD's energies favour large dipoles more than r²SCAN's do, so it probably exaggerates differences between layers. The slab's free faces can set its gap. The melt's height is fixed by an assumed volume for each oxide, which the added thickness mostly repeats.", "note": "This is one small glass. Its step scatters from glass to glass by 0.6 to 1.2 V, depending on the layer, so only the mean of many is a prediction. A state's shares are of its weight inside VASP's PAW spheres, and another division would give other shares.", "zero_of_the_shifts": "The blank only adds HfO₂ to HfO₂, which should shift nothing, yet its vacuum step lies 0.26 ± 0.05 V from that of the stack with no layer, for an unknown cause. So the zero of these shifts is unsure by about that much, and those from the blank were mostly more negative than the measured ones. This layer's mean shift is negative from the blank and positive from the stack with no layer, so the calculation doesn't show which way it moves a threshold.", "threshold_shift_of_all_cells_V": {"mean": -0.094, "standard_error": 0.072, "cells": 128, "mean_from_the_stack_with_no_layer": 0.171}, "r2SCAN": {"vacuum_step_hafnia_less_silica_eV": -1.995, "slab_gap_eV": 3.851, "highest_filled_state_shares": {"O": 0.93, "Si": 0.01, "Hf": 0.0, "Zr": 0.0, "Gd": 0.06}, "lowest_empty_state_shares": {"O": 0.12, "Si": 0.01, "Hf": 0.12, "Zr": 0.67, "Gd": 0.08}, "threshold_shift_V": 0.387, "largest_force_left_eV_per_angstrom": 0.15, "dopants": {"Gd": {"effective_coordination_number": 4.7, "oxygen_bond_angstrom": 2.211, "share_of_its_oxygens_on_Si": 0.5, "share_of_its_oxygens_on_Hf": 0.4}, "Zr": {"effective_coordination_number": 5.07, "oxygen_bond_angstrom": 2.075, "share_of_its_oxygens_on_Si": 0.29, "share_of_its_oxygens_on_Hf": 0.68}}, "Si_O_Si_bridges": 41, "oxygens_on_one_Si": 14, "O_O_bonds": 0}, "structure_from_the_learned_potentials": {"cell_angstrom": [10.5, 10.5, 29.0], "elements": "O O O Si O Si O Si O O O Si Si O Si O Si O O Si O O O Si Si O O O Si Si O Si O Si O Si O Si O Si O O Si O Si O O O O Si O O O O O O O O O O Si O Si O Si O O O O O Si O Hf Hf O Hf O O O O O O Hf O Hf Hf O Hf O Hf O O O O O Hf Hf Hf O O Hf O Hf O O O O Hf Hf O O O Hf O O O Hf O O Hf O O O Hf O O O O O O Hf O Hf O O O Hf O O Hf O O Hf O O Zr O O Zr O Zr O O O O Gd O Zr O Zr O Zr O O O Gd O", "tags": "11101001101000111110100100000011100101010110010010110101001111001000111022211212212212111122111211121212112121212212112221222121211121221212122111111111111111111111111", "positions_angstrom": [[2.486, 5.914, 9.842], [5.697, 4.133, 13.316], [4.547, 0.343, 9.726], [3.048, 6.274, 8.374], [6.479, 6.375, 9.976], [3.704, 4.766, 5.908], [3.866, 1.414, 7.419], [5.392, 9.875, 10.741], [2.077, 9.736, 9.941], [5.513, 8.206, 5.294], [6.296, 0.521, 16.531], [8.765, 9.824, 6.227], [5.03, 0.634, 8.236], [2.208, 0.648, 5.47], [1.377, 10.155, 14.739], [6.534, 0.314, 11.384], [5.724, 7.43, 8.938], [9.007, 10.402, 11.859], [8.444, 1.384, 9.75], [8.962, 6.721, 6.418], [4.271, 6.175, 14.306], [8.94, 5.704, 7.697], [10.147, 10.12, 5.382], [2.368, 5.039, 11.2], [7.987, 1.631, 8.213], [7.657, 6.452, 5.447], [0.04, 3.918, 8.855], [5.44, 9.821, 7.344], [5.764, 9.775, 5.737], [8.961, 4.293, 8.494], [4.472, 9.269, 11.88], [7.965, 1.017, 11.261], [2.01, 3.521, 10.656], [3.611, 1.467, 5.819], [2.461, 5.691, 5.306], [7.616, 0.606, 15.561], [8.666, 0.412, 7.416], [8.556, 3.791, 11.311], [1.766, 6.825, 7.552], [0.841, 10.236, 9.089], [6.324, 6.992, 7.491], [8.061, 4.173, 9.807], [4.958, 5.549, 12.995], [6.371, 1.542, 8.286], [6.106, 6.777, 5.886], [7.792, 2.502, 11.949], [8.414, 3.063, 7.564], [5.112, 5.533, 5.483], [0.711, 1.392, 9.438], [1.471, 6.856, 5.943], [6.094, 8.805, 9.719], [10.046, 9.379, 9.727], [4.819, 0.511, 5.142], [1.276, 5.653, 12.263], [8.879, 8.308, 6.823], [6.115, 6.602, 12.493], [3.632, 4.993, 7.529], [3.628, 3.132, 5.496], [6.67, 9.312, 18.423], [10.083, 3.236, 11.271], [9.539, 8.974, 11.236], [4.697, 7.852, 16.493], [1.202, 9.896, 5.889], [1.726, 8.403, 5.409], [7.312, 6.534, 11.392], [1.096, 9.805, 7.493], [4.09, 7.516, 8.572], [7.354, 10.024, 5.41], [8.263, 5.268, 11.97], [3.836, 5.157, 11.882], [0.618, 2.927, 10.027], [10.402, 6.494, 5.676], [4.196, 9.362, 23.424], [9.452, 9.357, 23.436], [5.342, 0.608, 23.858], [5.781, 0.698, 18.555], [1.823, 4.138, 19.999], [0.416, 2.356, 22.04], [7.402, 7.436, 16.534], [5.668, 5.86, 22.039], [5.338, 4.111, 23.853], [1.833, 7.662, 20.204], [4.192, 5.858, 23.423], [8.198, 2.357, 21.853], [8.253, 9.253, 19.716], [1.533, 0.608, 22.322], [1.879, 6.123, 18.163], [3.012, 9.537, 19.655], [1.707, 2.119, 18.24], [8.462, 5.782, 19.82], [0.419, 9.358, 22.041], [8.194, 5.86, 21.852], [4.338, 4.147, 19.979], [9.492, 0.455, 19.471], [4.51, 5.677, 17.953], [1.528, 7.607, 22.318], [8.194, 5.652, 16.421], [3.099, 2.303, 19.769], [1.735, 4.19, 16.552], [2.902, 0.613, 23.797], [8.895, 8.667, 15.777], [0.095, 7.603, 23.851], [3.232, 5.94, 19.687], [5.338, 7.609, 23.855], [7.059, 7.509, 20.165], [7.013, 2.359, 18.381], [8.156, 0.609, 23.815], [5.822, 7.455, 18.124], [4.193, 2.358, 23.426], [7.09, 5.728, 18.281], [2.941, 5.855, 21.834], [1.409, 0.363, 13.322], [1.53, 4.106, 22.319], [2.947, 9.369, 21.836], [9.031, 0.338, 16.355], [5.673, 9.361, 22.044], [8.526, 2.344, 19.701], [9.772, 2.543, 17.946], [2.899, 4.11, 23.792], [9.45, 2.354, 23.436], [0.413, 5.856, 22.036], [7.496, 9.662, 14.786], [8.153, 7.609, 23.809], [6.784, 4.109, 22.335], [0.095, 4.105, 23.854], [4.208, 3.976, 15.772], [2.946, 2.356, 21.835], [9.717, 5.713, 17.826], [2.899, 7.61, 23.787], [4.441, 2.405, 18.1], [0.108, 0.638, 17.754], [9.599, 7.538, 19.962], [9.448, 5.855, 23.435], [7.101, 0.576, 20.215], [8.152, 4.108, 23.809], [8.202, 9.366, 21.853], [0.657, 4.065, 18.267], [0.1, 0.606, 23.856], [7.065, 4.113, 20.21], [6.788, 0.61, 22.338], [4.347, 0.608, 20.008], [5.672, 2.359, 22.045], [6.783, 7.61, 22.336], [9.619, 4.116, 19.904], [4.02, 10.226, 17.656], [5.758, 4.033, 18.539], [0.291, 8.362, 12.15], [9.268, 6.657, 14.916], [4.562, 9.785, 15.811], [1.443, 9.447, 18.29], [0.438, 6.854, 13.669], [8.353, 7.813, 11.323], [7.521, 1.915, 14.688], [1.714, 6.59, 15.038], [0.22, 8.95, 14.865], [2.887, 2.312, 16.324], [6.884, 4.218, 16.176], [5.795, 2.975, 14.854], [1.236, 0.709, 15.986], [3.321, 5.772, 16.016], [4.271, 7.782, 19.467], [0.54, 7.636, 18.565], [9.491, 8.82, 17.742], [1.847, 0.638, 20.273], [2.841, 9.411, 14.886], [2.371, 9.538, 11.944], [4.428, 1.361, 15.022]]}, "structure_after_r2SCAN": {"cell_angstrom": [10.5, 10.5, 29.0], "elements": "O O O Si O Si O Si O O O Si Si O Si O Si O O Si O O O Si Si O O O Si Si O Si O Si O Si O Si O Si O O Si O Si O O O O Si O O O O O O O O O O Si O Si O Si O O O O O Si O Hf Hf O Hf O O O O O O Hf O Hf Hf O Hf O Hf O O O O O Hf Hf Hf O O Hf O Hf O O O O Hf Hf O O O Hf O O O Hf O O Hf O O O Hf O O O O O O Hf O Hf O O O Hf O O Hf O O Hf O O Zr O O Zr O Zr O O O O Gd O Zr O Zr O Zr O O O Gd O", "tags": "11101001101000111110100100000011100101010110010010110101001111001000111022211212212212111122111211121212112121212212112221222121211121221212122111111111111111111111111", "positions_angstrom": [[2.439, 5.925, 9.822], [5.704, 3.973, 13.153], [4.564, 0.315, 9.73], [3.048, 6.274, 8.374], [6.434, 6.35, 9.984], [3.704, 4.766, 5.908], [3.866, 1.414, 7.419], [5.442, 9.855, 10.723], [2.093, 9.721, 9.897], [5.513, 8.206, 5.294], [6.208, 0.179, 16.276], [8.765, 9.824, 6.227], [5.03, 0.634, 8.236], [2.208, 0.648, 5.47], [1.263, 9.865, 14.511], [6.553, 0.323, 11.377], [5.727, 7.424, 8.932], [9.022, 10.341, 11.826], [8.458, 1.39, 9.749], [8.962, 6.721, 6.418], [4.146, 5.934, 14.169], [8.94, 5.704, 7.697], [10.147, 10.12, 5.382], [2.417, 4.958, 11.115], [7.987, 1.631, 8.213], [7.657, 6.452, 5.447], [0.04, 3.918, 8.855], [5.44, 9.821, 7.344], [5.764, 9.775, 5.737], [8.961, 4.293, 8.494], [4.568, 9.183, 11.865], [8.001, 0.991, 11.256], [2.054, 3.454, 10.574], [3.611, 1.467, 5.819], [2.461, 5.691, 5.306], [7.553, 0.296, 15.341], [8.666, 0.412, 7.416], [8.592, 3.768, 11.302], [1.766, 6.825, 7.552], [0.836, 10.223, 9.072], [6.324, 6.992, 7.491], [8.066, 4.166, 9.813], [4.963, 5.399, 12.893], [6.371, 1.542, 8.286], [6.106, 6.777, 5.886], [7.856, 2.476, 11.962], [8.414, 3.063, 7.564], [5.112, 5.533, 5.483], [0.694, 1.369, 9.4], [1.471, 6.856, 5.943], [6.144, 8.803, 9.682], [10.047, 9.347, 9.691], [4.819, 0.511, 5.142], [1.36, 5.523, 12.228], [8.879, 8.308, 6.823], [6.126, 6.5, 12.516], [3.632, 4.993, 7.529], [3.628, 3.132, 5.496], [6.646, 8.989, 18.178], [10.123, 3.225, 11.254], [9.52, 8.908, 11.18], [4.703, 7.614, 16.277], [1.202, 9.896, 5.889], [1.726, 8.403, 5.409], [7.298, 6.496, 11.379], [1.096, 9.805, 7.493], [4.09, 7.516, 8.572], [7.354, 10.024, 5.41], [8.313, 5.258, 11.953], [3.923, 5.076, 11.689], [0.632, 2.894, 9.989], [10.402, 6.494, 5.676], [4.232, 9.017, 23.128], [9.488, 9.012, 23.14], [5.378, 0.264, 23.562], [5.75, 0.362, 18.286], [1.825, 3.798, 19.735], [0.452, 2.012, 21.744], [7.342, 7.109, 16.303], [5.704, 5.516, 21.743], [5.374, 3.767, 23.558], [1.832, 7.306, 19.918], [4.228, 5.514, 23.128], [8.234, 2.012, 21.558], [8.25, 8.917, 19.432], [1.57, 0.264, 22.026], [1.876, 5.753, 17.906], [3.003, 9.207, 19.351], [1.665, 1.799, 18.003], [8.465, 5.444, 19.54], [0.455, 9.014, 21.745], [8.23, 5.516, 21.557], [4.332, 3.815, 19.683], [9.472, 0.123, 19.244], [4.494, 5.375, 17.686], [1.564, 7.263, 22.022], [8.134, 5.324, 16.194], [3.104, 1.968, 19.482], [1.64, 3.844, 16.29], [2.938, 0.269, 23.501], [8.791, 8.362, 15.587], [0.132, 7.258, 23.556], [3.238, 5.606, 19.413], [5.374, 7.264, 23.559], [7.075, 7.174, 19.886], [6.987, 2.002, 18.11], [8.192, 0.264, 23.519], [5.8, 7.14, 17.86], [4.229, 2.014, 23.13], [7.074, 5.41, 18.033], [2.977, 5.511, 21.539], [1.318, 0.093, 13.105], [1.566, 3.762, 22.023], [2.983, 9.025, 21.541], [8.919, -0.006, 16.207], [5.71, 9.017, 21.749], [8.496, 2.008, 19.43], [9.738, 2.194, 17.71], [2.935, 3.765, 23.497], [9.486, 2.01, 23.14], [0.449, 5.511, 21.74], [7.465, 9.367, 14.532], [8.189, 7.265, 23.514], [6.82, 3.765, 22.04], [0.131, 3.761, 23.558], [4.136, 3.654, 15.515], [2.982, 2.012, 21.54], [9.676, 5.372, 17.576], [2.935, 7.266, 23.491], [4.414, 2.07, 17.826], [0.071, 0.303, 17.548], [9.603, 7.18, 19.697], [9.484, 5.51, 23.139], [7.093, 0.244, 19.936], [8.188, 3.763, 23.514], [8.238, 9.022, 21.558], [0.621, 3.7, 18.038], [0.136, 0.261, 23.561], [7.074, 3.763, 19.921], [6.824, 0.265, 22.043], [4.334, 0.272, 19.731], [5.708, 2.014, 21.75], [6.819, 7.265, 22.04], [9.615, 3.779, 19.639], [3.931, 9.933, 17.388], [5.755, 3.696, 18.226], [0.235, 8.161, 12.026], [9.199, 6.362, 14.75], [4.491, 9.468, 15.527], [1.399, 9.099, 18.033], [0.372, 6.661, 13.554], [8.29, 7.799, 11.283], [7.481, 1.636, 14.516], [1.581, 6.372, 15.01], [0.11, 8.665, 14.67], [2.825, 1.958, 16.034], [6.789, 3.903, 16.003], [5.732, 2.691, 14.597], [1.107, 0.39, 15.767], [3.177, 5.423, 15.847], [4.25, 7.461, 19.194], [0.526, 7.28, 18.289], [9.435, 8.482, 17.534], [1.847, 0.295, 19.981], [2.73, 9.113, 14.642], [2.422, 9.197, 11.838], [4.403, 1.056, 14.712]]}, "run_times": ["melt and quench of 2 cells with the learned potential PET-MAD, 64 runs (167 atoms): 2,199 to 8,080 s each on 4 vCPUs (AMD EPYC, Intel Xeon).", "r²SCAN relaxation in VASP, 128 runs (167 atoms): 835 to 5,429 s each on 16 vCPUs (AMD EPYC, Intel Xeon).", "HSE06 single point in VASP, 4 runs (167 atoms): 1,705 to 3,071 s each on 16 vCPUs (AMD EPYC, Intel Xeon)."]}